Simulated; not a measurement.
{"formula": "Ba3BiFe2O9", "space_group": "P-3m1", "property": "plasma frequency and Fermi velocity", "method": {"name": "r²SCAN+U (U = 2.5 eV on Fe)", "program": "The DFT code and BoltzTraP2 26.3.1", "known_error": "In our tests on 28 metals, its plasma frequencies missed the measured ones by 13% in the median and were mostly too high, most of all in the magnets Fe and FeSn, at 1.7 and 2.6 times the measured."}, "notes": ["BoltzTraP2 interpolated the bands from 183 irreducible k-points. The sums over the Fermi surface are at 300 K, without spin–orbit coupling. The plasma frequency is Drude's, unscreened. All electrons are taken to have one mean free path λ, which isn't calculated. Correlations that make electrons heavier are left out.", "These figures depend on the U, and this method can leave a real Mott insulator metallic.", "These are the figures of the magnetic order that is given, and can change much with that order.", "The remaining notes are on the crystal's structure and ground state.", "r²SCAN+U can choose the wrong magnetic order, or give one to a crystal that really has none."], "caution": "Some of these results are doubtful; see the notes after them.", "structure": {"cell": {"a": 5.756, "c": 7.078}, "sites": [["Ba", "1a", 0, 0, 0], ["Ba", "2d", "1/3", "2/3", 0.3257], ["Bi", "1b", 0, 0, 0.5], ["Fe", "2d", "1/3", "2/3", 0.8442], ["O", "3e", 0.5, 0, 0], ["O", "6i", 0.1717, 0.8283, 0.6737]], "relaxed_in": "r²SCAN+U (U = 2.5 eV on Fe)", "starting_structure": "a calculated one from the Alexandria database"}, "values": {"plasma_frequency_eV": 1.5, "rms_fermi_velocity_1e5_m_per_s": 3.99, "resistivity_times_mean_free_path_1e-16_ohm_m2": 88.2, "lowest_plasma_frequency_eV": 0.19, "highest_plasma_frequency_eV": 1.83, "resistivity_times_mean_free_path_along_best_axis_1e-16_ohm_m2": 59.1, "resistivity_times_mean_free_path_along_worst_axis_1e-16_ohm_m2": null}, "ground_state": {"method": "r²SCAN+U", "program": "dft", "energy_above_hull_meV_per_atom": 28, "magnetic_order": "antiferromagnetic"}, "notes_on_the_results": {"notes": ["The plasma frequency is 1.83 eV in the ab plane and 0.19 along c, with a root mean square of 1.50. On their own k-mesh, these sums have 0.073 states per eV and atom at the Fermi level.", "The resistivity times λ is 59.1 × 10⁻¹⁶ Ω m² in the ab plane and 5800 along c, with a harmonic mean of 88.2. A product of over 999 isn't given as a value, since it is only rough, and the k-mesh's noise can make it far too low.", "A plasma frequency under 0.2 eV may be mostly the k-mesh's noise.", "The remaining notes are on the crystal's structure and ground state.", "The Fe ions lie on a symmetry axis and, by a rough count from the net moment, may have their d level partly filled, and no run started from a Jahn–Teller distortion that alternates from ion to ion. So r²SCAN+U could have missed a gap that needs such a distortion, or an order of the orbitals or charges.", "The ground state's Fermi level lies about 0.5 eV below a gap of about 0.6 eV, with 2 holes between them for every 30 atoms.", "The crystal comes out as a metal with its U, which suits insulators: a U favours moments, and an order of charges or orbitals that would open a gap can be missed."]}, "run_times": {"this_property": ["r²SCAN+U single point with band energies, 5 runs (30 atoms, 288 k-points, spin-polarised): from 22 s (bands at 31 k-points) to 2.8 min (bands at 320 k-points) on 16 vCPUs (AMD EPYC), summing to 7.3 min.", "BoltzTraP2, band interpolation and Boltzmann transport, 3 runs (30 atoms, 4 bands): from 2 s (183 irreducible k-points) to 4 s (69 irreducible k-points) on 4 vCPUs (Intel Xeon), summing to 10 s.", "Together these used 1.9 vCPU-hours."]}}